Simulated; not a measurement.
{"reaction": "PBr3 + NH3 → PBr2(NH2) + HBr", "what": "Exchange of Br in phosphorus tribromide with NH3, in the gas", "ligands": {"NH2": "amido"}, "about": "Each species is calculated as one uncharged molecule in vacuum, in its lowest form found, whatever its form in a real solid, liquid or vapour. Molecules are chosen to fill series, and some have never been made.", "series": ["Exchange of Br in MBr3 with NH3, in the gas", "Exchange of X in PX3 with NH3, in the gas"], "method": {"program": "The DFT code, in Gaussian basis sets, with all electrons and scalar relativity (X2C).", "structures": "Shapes, conformers and spins were searched with the learned potential OrbMol-v2. The lowest few of each spin were then relaxed in PBE0-D3(BJ), which also gave the harmonic vibrations. That used x2c-TZVPPall on C and H, and the energies' basis on other atoms.", "energies": "Single points on those structures, each with a search for lower electronic states, in x2c-TZVPPall (quadruple zeta from K on) with added diffuse functions, and with no counterpoise correction. Open shells are unrestricted, and so is a singlet where that lowers it. Each species has the spin that is lowest in ωB97M-V, which is the main method. ωB97M(2) is a double hybrid.", "CCSD(T)": "On restricted Hartree–Fock orbitals, in x2c-TZVPPall, plus MP2's change on going to x2c-QZVPPall with added diffuse functions. Hf to Hg instead have cc-pwCVTZ-PP and cc-pwCVQZ-PP, with core potentials. The valence is correlated, with any shells just under it, and the rest is frozen. It isn't extrapolated to a complete basis.", "thermal_terms": "An ideal gas at 1 bar, of rigid rotors with PBE0-D3(BJ)'s unscaled harmonic vibrations. The entropy of modes under about 100 cm⁻¹ is damped by Grimme's formula. Only one conformer counts, so entropies and free energies of floppy molecules are rough. All the methods share these terms, and the spin–orbit shift.", "charges_and_bond_orders": "Intrinsic charges and spin populations come from the DFT code's own form of intrinsic atomic orbitals, and bond orders are Wiberg–Mayer indices in similar orbitals.", "spin_orbit_coupling": "Only degenerate radicals' first-order lowering is counted, from their PBE0 orbitals, or for a free atom from the DFT code's built-in PBE atom."}, "check_against_measurements": "This reaction counts as unchecked, as the check had too few cases like it. On 30 measured exchange enthalpies (nearly all the mean, per ligand, of replacing all of a centre's halides, methyls or hydrides with HF or water), ωB97M-V is off by a mean of 5 kJ/mol (11%), and passes the marks that were set beforehand.", "check_of_the_search": "Of 139 random reactions that were searched again, with 2.5 times the effort and other random starts, 0 of 263 species and 2 of 32 saddles came out over 4 kJ/mol lower. The largest fall in a barrier was 41 kJ/mol (13%). The reaction enthalpies moved by a mean of 0.1 kJ/mol (0.04%). That leaves out 1 whose repeat hadn't ended.", "products_less_reactants": {"enthalpy_at_298_K_kJ_per_mol": {"ωB97M-V": 0.3, "PBE0-D3(BJ)": 8.1, "r²SCAN-D4": 8.8, "ωB97M(2)": 3.2, "CCSD(T)": 2.8}, "agreement": "The 5 values leave its sign open, as at least one is within 4 kJ/mol of zero. They span 8 kJ/mol.", "its_parts_kJ_per_mol": {"ωB97M-V electronic energy": 9.0, "spin–orbit shift": 0.0, "PBE0-D3(BJ) zero-point energy": -7.7, "heating to 298 K": -0.9}, "PBE0-D3(BJ)_entropy_at_298_K_J_per_mol_K": 9, "ωB97M-V_Gibbs_energy_at_1_bar_kJ_per_mol": {"298 K": -2, "500 K": -5, "700 K": -8}, "D3(BJ)_dispersion's_part_of_PBE0's_value_kJ_per_mol": 1.0}, "barrier": {"path": "One step, in the reactant's spin, in which one molecule of the co-reactant binds to the centre, and passes a hydrogen to the leaving ligand's donor atom. No other mechanism was searched, and one may be faster. Any complex of the two reactants isn't calculated here. Where a Lewis acid meets a base such as NH3 or H2O, the barrier from their complex can be higher by 100 kJ/mol or more.", "search": "It's the lowest found in 16 tries with the learned potential OrbMol-v2, refined in PBE0-D3(BJ). It was followed downhill to both sides in PBE0-D3(BJ) too.", "check_against_measurements": "This kind of step is unchecked, as the check had no such case. A check on 9 measured activation energies (of β-hydride elimination from alkyls of B, Al and Ga, and of the decay of SiH4, Si2H6 and GeH4) missed its marks, as only 5 gave a saddle in PBE0. With ωB97M-V added for such saddles, 9 of the same cases give one, and ωB97M-V is off by a mean of 10 kJ/mol (6.3%), and most on Si2H6, whose saddle lies under its products. Its changes between like molecules are 83% off, and too few are clear for a verdict.", "from_the_separate_reactants_to_the_saddle_without_tunnelling": {"enthalpy_at_298_K_kJ_per_mol": {"ωB97M-V": 26.1, "PBE0-D3(BJ)": 18.1, "r²SCAN-D4": 17.5, "ωB97M(2)": 26.5, "CCSD(T)": 27.8}, "agreement": "The 5 values agree on its sign. They span 10 kJ/mol, or 39% of ωB97M-V's.", "its_parts_kJ_per_mol": {"ωB97M-V electronic energy": 33.0, "spin–orbit shift": 0.0, "PBE0-D3(BJ) zero-point energy": -1.6, "heating to 298 K": -5.4}, "PBE0-D3(BJ)_entropy_at_298_K_J_per_mol_K": -144, "ωB97M-V_Gibbs_energy_at_1_bar_kJ_per_mol": {"298 K": 69, "500 K": 99, "700 K": 129}, "D3(BJ)_dispersion's_part_of_PBE0's_value_kJ_per_mol": -9.4}, "saddle_in_PBE0-D3(BJ)": {"imaginary_wavenumber_cm⁻¹": 300, "breaking": [{"bond": "N–H", "length_Å": 1.217, "order": 0.48}, {"bond": "P–Br", "length_Å": 3.279, "order": 0.09}], "forming": [{"bond": "Br–H", "length_Å": 1.753, "order": 0.43}, {"bond": "P–N", "length_Å": 1.794, "order": 0.81}], "moving_hydrogen's_intrinsic_charge_e": 0.26, "centre's_intrinsic_charge_e": 0.69, "atoms_Å": "P 0.000 0.000 0.000; Br 0.736 -3.127 -0.654; Br -0.266 2.198 -0.394; Br 1.576 0.023 1.537; N 1.091 -0.329 -1.386; H 1.164 -1.536 -1.251; H 0.627 -0.124 -2.268; H 1.977 0.167 -1.339"}}, "rates": {"method": "Transition-state theory for this one path, with no tunnelling or recrossing, for a free precursor molecule in 100 Pa of the co-reactant. It's capped where the step or its reverse would outrun the collisions of hard spheres 5 Å across. Where the two bind by over about 90 kJ/mol, most of the precursor can be held as their complex, and reacts more slowly than this. It's the forward rate alone, in the high-pressure limit, so a small molecule at a reactor's pressure can be far slower, and a surface far faster. The rates aren't checked against measurements, and an error of 10 kJ/mol changes one 8-fold at 300 °C. The methods share their entropies, whose error can be tenfold too, and isn't in the spread.", "200 °C": {"log10_of_the_rate_per_s": {"ωB97M-V": -0.5, "PBE0-D3(BJ)": 0.3, "r²SCAN-D4": 0.4, "ωB97M(2)": -0.6, "CCSD(T)": -0.7}, "spread_across_methods_in_powers_of_ten": 1.1, "in_ωB97M-V": {"set_by": "the saddle", "ΔH_kJ_per_mol": 26, "log10_of_the_prefactor_of_exp(−ΔH/RT)_per_s": 2.3}}, "300 °C": {"log10_of_the_rate_per_s": {"ωB97M-V": 0.0, "PBE0-D3(BJ)": 0.7, "r²SCAN-D4": 0.8, "ωB97M(2)": 0.0, "CCSD(T)": -0.1}, "spread_across_methods_in_powers_of_ten": 0.9, "in_ωB97M-V": {"set_by": "the saddle", "ΔH_kJ_per_mol": 26, "log10_of_the_prefactor_of_exp(−ΔH/RT)_per_s": 2.4}}, "400 °C": {"log10_of_the_rate_per_s": {"ωB97M-V": 0.4, "PBE0-D3(BJ)": 1.0, "r²SCAN-D4": 1.1, "ωB97M(2)": 0.4, "CCSD(T)": 0.3}, "spread_across_methods_in_powers_of_ten": 0.8, "in_ωB97M-V": {"set_by": "the saddle", "ΔH_kJ_per_mol": 27, "log10_of_the_prefactor_of_exp(−ΔH/RT)_per_s": 2.5}}}, "species": [{"species": "PBr3", "name": "phosphorus tribromide", "formula": "Br3P", "spin": "singlet", "starts_relaxed": {"by the learned potential": 16, "by DFT, until clearly higher": 3}, "in_PBE0-D3(BJ)": {"bonds_to_the_centre": [{"ligand": "Br", "count": 3, "distances_Å": {"P–Br": 2.221}, "bond_order": 0.97, "relaxed_force_constant_N_per_m": 198, "ligand's_intrinsic_charge_e": -0.17}], "angles_degrees": {"Br–P–Br": [101]}, "centre's_charge_e": {"intrinsic": 0.5, "Bader": 1.01}, "dipole_moment_D": 0.32, "highest_filled_level_eV": -7.86, "orbital_gap_eV": 5.73, "zero_point_energy_kJ_per_mol": 9.5, "entropy_at_298_K_J_per_mol_K": 346, "strongest_harmonic_infrared_bands_[cm⁻¹,km/mol]": [[403, 209]], "atoms_Å": "P 0.000 0.000 0.000; Br 1.780 -1.105 -0.734; Br 0.849 2.025 0.329; Br -0.152 -0.753 2.084"}}, {"species": "NH3", "name": "ammonia", "formula": "H3N", "smiles": "N", "spin": "singlet"}, {"species": "PBr2(NH2)", "name": "aminodibromophosphine", "formula": "H2Br2NP", "spin": "singlet", "starts_relaxed": {"by the learned potential": 24, "by DFT, until clearly higher": 3}, "in_PBE0-D3(BJ)": {"bonds_to_the_centre": [{"ligand": "Br", "count": 1, "distances_Å": {"P–Br": 2.269}, "bond_order": 0.86, "relaxed_force_constant_N_per_m": 162, "ligand's_intrinsic_charge_e": -0.27}, {"ligand": "Br", "count": 1, "distances_Å": {"P–Br": 2.226}, "bond_order": 0.94, "relaxed_force_constant_N_per_m": 198, "ligand's_intrinsic_charge_e": -0.2}, {"ligand": "NH2", "count": 1, "distances_Å": {"P–N": 1.666}, "bond_order": 1.04, "relaxed_force_constant_N_per_m": 399, "ligand's_intrinsic_charge_e": -0.23}], "angles_degrees": {"Br–P–Br": [99], "Br–P–N": [98, 105]}, "centre's_charge_e": {"intrinsic": 0.7, "Bader": 1.46}, "dipole_moment_D": 2.61, "highest_filled_level_eV": -7.57, "orbital_gap_eV": 6.01, "zero_point_energy_kJ_per_mol": 76.5, "entropy_at_298_K_J_per_mol_K": 350, "strongest_harmonic_infrared_bands_[cm⁻¹,km/mol]": [[377, 46], [514, 269], [872, 69], [1574, 53], [3669, 52]], "atoms_Å": "P 0.000 0.000 0.000; Br 1.010 -1.920 0.666; Br 1.625 1.439 0.494; N -1.044 0.393 1.237; H -0.715 0.459 2.189; H -1.964 -0.018 1.165"}}, {"species": "HBr", "name": "hydrogen bromide", "formula": "HBr", "smiles": "Br", "spin": "singlet"}], "run_times": ["search over shapes, conformers and spins, with the learned potential OrbMol-v2, 4 runs (2 to 6 atoms): 10 to 22 s each on 4 vCPUs (AMD EPYC).", "PBE0-D3(BJ) relaxations and vibrations, in the DFT code, 4 runs (2 to 6 atoms): 6 to 399 s each on 4 vCPUs (AMD EPYC).", "single points in four functionals, with PBE0's charges and bond orders, in the DFT code, 5 runs (2 to 8 atoms): 10 to 164 s each on 4 vCPUs (AMD EPYC).", "CCSD(T) in a triple-zeta basis, and MP2 in a quadruple-zeta one, in the DFT code, 2 runs (4 to 6 atoms): 34 to 39 s each on 8 vCPUs (AMD EPYC).", "CCSD(T) in a triple-zeta basis, and MP2 in a quadruple-zeta one, in the DFT code, 2 runs (2 to 4 atoms): 3 s each on 4 vCPUs (AMD EPYC).", "search for the saddle point, with the learned potential OrbMol-v2 (8 atoms): 84 s on 4 vCPUs (AMD EPYC).", "PBE0-D3(BJ) saddle search and vibrations, in the DFT code (8 atoms): 647 s on 4 vCPUs (AMD EPYC).", "CCSD(T) in a triple-zeta basis, and MP2 in a quadruple-zeta one, in the DFT code (8 atoms): 82 s on 16 vCPUs (AMD EPYC)."]}